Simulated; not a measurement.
{"formula": "La2Mg4RuAg", "space_group": "Amm2", "property": "Bader charges", "method": {"name": "r²SCAN, with Bader's analysis of the density", "program": "our DFT code", "known_error": "In our tests on over 100 crystals, our DFT code's and VASP's mean charges of an element differed by 0.01 e in the median, and by about 0.3 e at most, in perchlorates, where our DFT code's match a calculation with all the electrons."}, "notes": ["Sites are numbered by element in the order of the structure's list, and are given only where an element's atoms differ by 0.05 e or more.", "A Bader charge is not an oxidation state: in a salt it's usually smaller, and in an alloy it also counts how the atoms share the space.", "Our own script averages the atoms' charges, and gives any maximum of the density on a bond between two like atoms of a non-metal or metalloid to those atoms.", "Electrons between the atoms, as in an electride, count as an atom's unless the density has a maximum there."], "values": {"mean_charges_e": {"La": 1.07, "Mg": 0.95, "Ru": -3.4, "Ag": -2.56}, "charges_of_unlike_sites_e": {"La1": 0.97, "La2": 1.18, "Mg1": 1.12, "Mg2": 0.78}, "mean_basin_volumes_Å3": {"La": 27.5, "Mg": 13.3, "Ru": 46.0, "Ag": 41.1}}, "structure": {"cell": {"a": 8.094, "b": 4.603, "c": 10.481}, "sites": [["La", "2a", 0, 0, 0], ["La", "2b", 0.5, 0, 0.1015], ["Mg", "4c", 0.1895, 0, 0.6965], ["Mg", "4c", 0.2926, 0, 0.3832], ["Ru", "2a", 0, 0, 0.2259], ["Ag", "2b", 0.5, 0, 0.8148]], "relaxed_in": "r²SCAN", "starting_structure": "a calculated one from the Open Quantum Materials Database"}, "ground_state": {"method": "r²SCAN", "program": "our DFT code", "energy_above_hull_meV_per_atom": 9, "magnetic_order": "none"}, "run_times": {"this_property": ["Our DFT code, r²SCAN single point with Bader charges (8 atoms, 480 k-points): 43 s on 4 vCPUs (AMD EPYC)."]}}